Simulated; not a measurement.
{"formula": "CrSnMoO6", "space_group": "P4_2nm", "property": "orbital make-up of the electronic states", "method": {"name": "r²SCAN+U (U = 1 eV on Cr and 2.7 eV on Mo), with Löwdin's projections of the states", "program": "our DFT code", "known_error": "In our tests on eleven compounds of Cr to Ni, VASP's U, which acts on other orbitals than our DFT code's, gave the d states 1 to 9 points more of the valence edge, in one made the lowest empty state another band's, and moved the d states' centre up by up to 0.4 eV and the anion's p down by up to 0.6 in the five where those were compared, while another choice of orbitals often changes a share by 10 to 60% of itself."}, "notes": ["Our DFT code projects the states on free atoms' orbitals, made orthogonal by Löwdin's method, and our own script averages over energy, so counts and shares are approximate.", "A shell's centre is the mean energy of the middle 80% of its filled states, over all its element's atoms, and its marks are the means around their 10% and 90% points. Its count includes its share of the bonds, so a formally empty shell has one too.", "What a shell has below the lowest energy that is counted, as in the 2s bands of N, O and F, is left out, so its count can be short.", "Energies are from the valence-band top, and states are counted down to −12 eV, or −17 for Sn 5s. A shell may have gaps between its marks, so its centre is a mean and needn't be a level. Weight in a distant band can pull a mark far out, and the centre too.", "The U lowers the filled states of the shell that it acts on and raises the empty ones, so these figures depend on its size.", "The shares of the highest filled and the lowest empty state are means over any states that are degenerate with them. Those within 0.3 eV can differ, since a flatter band nearby can outweigh that state.", "The rest of the states lies in shells that aren't named, such as most elements' outer s, or in no orbital, as between the atoms. Most metals' empty p shells aren't projected on, so their neighbours' counts and shares take in part of that weight.", "These states are calculated without spin–orbit coupling, which would split Sn 5p.", "The remaining notes are on the crystal's structure and ground state.", "The gap in r²SCAN+U may be too narrow, but a U on Mo or W can also open a gap in a crystal that is really a metal.", "r²SCAN+U can choose the wrong magnetic order, or give one to a crystal that really has none."], "caution": "The crystal's structure or ground state is in some doubt; see the notes after the results.", "structure": {"cell": {"a": 4.62, "c": 9.352}, "sites": [["Cr", "2a", 0, 0, 0], ["Sn", "2a", 0, 0, 0.3334], ["Mo", "2a", 0, 0, 0.6665], ["O", "4c", 0.1878, 0.1878, 0.8334], ["O", "4c", 0.1976, 0.1976, 0.5047], ["O", "4c", 0.2024, 0.2024, 0.1626]], "relaxed_in": "r²SCAN+U (U = 1 eV on Cr and 2.7 eV on Mo)", "starting_structure": "a calculated one from the Alexandria database"}, "values": {"filled_shells": {"Cr 3d": {"electrons_per_atom": 4.0, "centre_eV": -2.3, "lower_mark_eV": -5.4, "upper_mark_eV": -0.3}, "Sn 5s": {"electrons_per_atom": 0.6, "centre_eV": -7.24, "lower_mark_eV": -8.2, "upper_mark_eV": -3.0}, "Sn 5p": {"electrons_per_atom": 0.8, "centre_eV": -5.08, "lower_mark_eV": -6.6, "upper_mark_eV": -2.4}, "Mo 4d": {"electrons_per_atom": 3.5, "centre_eV": -4.27, "lower_mark_eV": -6.8, "upper_mark_eV": -0.7}, "O 2p": {"electrons_per_atom": 5.0, "centre_eV": -3.53, "lower_mark_eV": -6.2, "upper_mark_eV": -1.5}}, "shares_within_0.3_eV_of_the_valence_band_top_percent": {"O 2p": 42, "Cr 3d": 38, "Mo 4d": 16, "Sn 5p": 1, "the rest": 3}, "shares_within_0.3_eV_of_the_conduction_band_bottom_percent": {"Mo 4d": 59, "O 2p": 27, "Cr 3d": 5, "Sn 5p": 2, "Sn 5s": 2, "the rest": 4}, "shares_of_the_highest_filled_state_percent": {"O 2p": 43, "Mo 4d": 36, "Cr 3d": 15, "Sn 5p": 2, "the rest": 4}, "shares_of_the_lowest_empty_state_percent": {"Mo 4d": 64, "O 2p": 23, "Cr 3d": 5, "Sn 5p": 4, "Sn 5s": 1, "the rest": 4}, "other_spins_edge_below_the_valence_band_top_eV": 0.82, "other_spins_edge_above_the_conduction_band_bottom_eV": 0.83, "top_and_bottom_have_opposite_spins": false}, "ground_state": {"method": "r²SCAN+U", "program": "our DFT code", "energy_above_hull_meV_per_atom": 15, "magnetic_order": "ferromagnetic"}, "notes_on_the_results": {"notes": ["The remaining notes are on the crystal's structure and ground state.", "The gap depends on the magnetic order: on the k-points of the final runs in r²SCAN+U, an order with opposed spins at +1.6 meV per Cr or Mo atom has a gap about 0.4 eV wider than the given order's.", "The electrons with a U may settle in several states, and this is the lowest that a search found in this cell."]}, "run_times": {"this_property": ["Our DFT code, r²SCAN+U single point with density of states (18 atoms, 108 k-points, 864-point k-mesh for the density of states, spin-polarised): 61 s on 16 vCPUs (AMD EPYC)."]}}